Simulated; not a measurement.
{"property": "how strain changes a point defect's energies", "host": "B2 RuAl", "formula": "RuAl", "defect": "Si on a site of Ru", "symbol": "Si_Ru", "method": "Plane-wave PAW DFT, in a supercell of 128 sites with 6×6×6 k-points, Methfessel–Paxton smearing of 0.2 eV and the defect's own symmetry, at 0 K and without vibrations, dispersion or spin–orbit coupling. It started on that site and was rattled and relaxed, and no other site was searched. PBEsol relaxed the atoms to 0.005 eV/Å without strain, and to 0.01 at each strain of the series. r²SCAN and RPBE each moved the atoms again, without strain. Each method has its own lattice and elastic constants, and its cutoff's middle is 390 eV in PBEsol, 450 eV in r²SCAN and 390 eV in RPBE. Each relaxed cell was searched for lower electronic states of that symmetry. A strained one starts from the unstrained structure and magnetic order, so another form may come lower under strain. Dipoles come from the stress less the perfect supercell's, averaged over the defect's own symmetry.", "known_error": "On about 4×4×4 k-points the main method (PBEsol, or RPBE in Fe, Co and Ni) missed 63 measured volumes of solutes and vacancies in elemental metals by just over 25% of their mean size on average, with every clear sign right, which narrowly fails a mark that was set beforehand. It was worst in iron and for both vacancies that were checked, whose contractions came out about twice the measured ones. No compound was checked. The series' departures from straight lines depend on the k-mesh, and are unsure.", "definitions": "Strain and stress are positive in tension. The conventional cell's a lies along x and its b in the plane of x and y, and tensors are listed as xx, yy, zz, yz, xz and xy. The elastic dipole is minus the formation energy's slope in the strain, with the atoms' chemical potentials fixed. The relaxation volume is that energy's slope in the pressure, where 1 Å³ is 6.24 meV/GPa. It's the crystal's change of volume at a fixed number of sites. An atom's listed neighbours are only its nearest, and may leave out bonds that are over about a tenth longer. Under biaxial strain the crystal is a film on the named plane with a free face, and under uniaxial stress a bar along the named direction with free sides, both by linear elasticity.", "notes": [], "host_crystal": {"space_group": "Pm-3m", "a_b_c_Å": {"PBEsol": [2.976, 2.976, 2.976], "r²SCAN": [2.983, 2.983, 2.983], "RPBE": [3.021, 3.021, 3.021]}, "volume_per_atom_Å3": {"PBEsol": 13.18, "r²SCAN": 13.27, "RPBE": 13.79}, "bulk_modulus_GPa": {"PBEsol": 219, "r²SCAN": 221, "RPBE": 194}, "elastic_constants_in_PBEsol_GPa": {"C11": 337, "C12": 160, "C44": 136}}, "structure_in_PBEsol": {"point_group_within_0.04_Å": "m-3m", "in_words": "One Si has 8 Al at 2.70 Å and 6 Ru at 2.88 Å, and lies on a site of Ru, which in the perfect crystal has 8 neighbours at a mean 2.58 Å.", "nearest_atoms_Å": ["Si 0.00 0.00 0.00", "Al 1.56 1.56 1.56", "Al -1.56 1.56 1.56", "Al 1.56 1.56 -1.56", "Al -1.56 1.56 -1.56", "Al -1.56 -1.56 1.56", "Al 1.56 -1.56 1.56", "Al -1.56 -1.56 -1.56", "Al 1.56 -1.56 -1.56", "Ru 0.00 0.00 2.88", "Ru 2.88 0.00 0.00", "Ru -2.88 0.00 0.00", "Ru 0.00 0.00 -2.88", "Ru 0.00 2.88 0.00", "Ru 0.00 -2.88 0.00"]}, "Bader_charges_and_volumes_in_PBEsol": "Si -0.79 e and 17.6 Å³; the perfect host's Al +1.95 e and 5.3 Å³; the perfect host's Ru -1.95 e and 21.1 Å³", "elastic_dipole_eV": {"PBEsol": [1.9, 1.9, 1.9, 0.0, 0.0, 0.0], "r²SCAN": [1.6, 1.6, 1.6, 0.0, 0.0, 0.0], "RPBE": [1.6, 1.6, 1.6, 0.0, 0.0, 0.0]}, "relaxation_volume_Å3": {"PBEsol": 1.4, "r²SCAN": 1.2, "RPBE": 1.4}, "slopes_of_the_formation_energy": {"meV_per_%_of_biaxial_strain": {"(0 0 1)": {"PBEsol": -20, "r²SCAN": -18, "RPBE": -18}}, "meV_per_%_of_strain_under_uniaxial_stress": {"[1 0 0]": {"PBEsol": -7, "r²SCAN": -6, "RPBE": -6}}}, "agreement_of_the_methods": "Each of the defect's volumes and slopes has 3 methods. Of the 2 that aren't close to zero, they agree on every sign, and their range is a median 14% of the largest size.", "series_in_PBEsol": {"hydrostatic_pressure": {"volume_change_%": [-1.5, 0.0, 1.5], "pressure_GPa": [3.41, 0.0, -3.17], "defect": {"change_in_formation_energy_meV": [27, 0, -30], "mean_distance_from_Si_to_its_8_nearest_Al_Å": [2.681, 2.697, 2.714]}}, "biaxial_strain_on_(0 0 1)": {"strain_%": [-2.0, -1.0, 0.0, 1.0, 2.0], "stress_GPa": [-7.35, -3.56, 0.0, 3.35, 6.53], "volume_change_per_unit_strain": 1.05, "defect": {"change_in_formation_energy_meV": [-14, 6, 0, -33, -88], "mean_distance_from_Si_to_its_8_nearest_Al_Å": [2.672, 2.685, 2.697, 2.71, 2.722]}}, "uniaxial_stress_along_[1 0 0]": {"strain_%": [-1.0, 0.0, 1.0], "stress_GPa": [-2.4, 0.0, 2.28], "volume_change_per_unit_strain": 0.36, "defect": {"change_in_formation_energy_meV": [1, 0, -12], "mean_distance_from_Si_to_its_8_nearest_Al_Å": [2.693, 2.697, 2.701]}}}, "run_times": ["PBEsol relaxation, in the DFT code (128 atoms): 21 s on 32 vCPUs (AMD EPYC).", "PBEsol relaxation and search for lower states of the perfect supercell, in the DFT code (128 atoms): 69 s on 32 vCPUs (AMD EPYC).", "PBEsol relaxation and search for lower states, in the DFT code (128 atoms): 175 s on 32 vCPUs (AMD EPYC).", "PBEsol relaxations and searches for lower states under strain of the perfect supercell, in the DFT code, 3 runs (128 atoms): 167 to 805 s each on 32 vCPUs (AMD EPYC).", "PBEsol relaxations and searches for lower states under strain, in the DFT code, 3 runs (128 atoms): 402 to 1,572 s each on 32 vCPUs (AMD EPYC).", "r²SCAN relaxation and search for lower states of the perfect supercell, in the DFT code (128 atoms): 114 s on 32 vCPUs (AMD EPYC).", "r²SCAN relaxation and search for lower states, in the DFT code (128 atoms): 424 s on 32 vCPUs (AMD EPYC).", "RPBE relaxation and search for lower states of the perfect supercell, in the DFT code (128 atoms): 80 s on 32 vCPUs (AMD EPYC).", "RPBE relaxation and search for lower states, in the DFT code (128 atoms): 275 s on 32 vCPUs (AMD EPYC)."]}